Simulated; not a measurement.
{"formula": "Sr2PdAuGa4", "space_group": "Amm2", "property": "electric field gradients and quadrupole couplings", "method": {"name": "r²SCAN", "program": "our DFT code", "known_error": "These runs use's own PAW data, which differ from the ground state's."}, "notes": ["The gradients are for atoms at rest. Vzz is the tensor's principal value of largest size. A coupling is the size of eQVzz/h, for the isotope's tabulated quadrupole moment Q (Stone, IAEA, INDC(NDS)-0833, 2021). A site's number counts its element's sites in the structure's order.", "Spin–orbit coupling is left out, which can move the gradients at and beside Au. In our tests it moved some heavy elements' by next to nothing, and Bi's in Bi₂Se₃ by over half."], "caution": "Some of these results are doubtful; see the notes after them.", "values": {"sites": {"Sr1": {"Vzz_1e21_V_per_m2": 6.15, "asymmetry": 0.8, "isotope": "87Sr", "quadrupole_coupling_size_MHz": 45.4, "highest_NQR_line_MHz": 7.15}, "Sr2": {"Vzz_1e21_V_per_m2": 5.44, "asymmetry": 0.85, "isotope": "87Sr", "quadrupole_coupling_size_MHz": 40.1, "highest_NQR_line_MHz": 6.28}, "Pd": {"Vzz_1e21_V_per_m2": 4.31, "asymmetry": 0.66, "isotope": "105Pd", "quadrupole_coupling_size_MHz": 68.7, "highest_NQR_line_MHz": 19.3}, "Au": {"Vzz_1e21_V_per_m2": -13.5, "asymmetry": 0.98, "isotope": "197Au", "quadrupole_coupling_size_MHz": 179, "highest_NQR_line_MHz": 103}, "Ga1": {"Vzz_1e21_V_per_m2": 6.74, "asymmetry": 0.07, "isotope": "69Ga", "quadrupole_coupling_size_MHz": 27.9, "highest_NQR_line_MHz": 14.0}, "Ga2": {"Vzz_1e21_V_per_m2": 5.2, "asymmetry": 0.4, "isotope": "69Ga", "quadrupole_coupling_size_MHz": 21.5, "highest_NQR_line_MHz": 11.0}}}, "structure": {"cell": {"a": 7.273, "b": 4.273, "c": 11.403}, "sites": [["Sr", "2a", 0, 0, 0], ["Sr", "2b", 0.5, 0, 0.1142], ["Pd", "2a", 0, 0, 0.2749], ["Au", "2b", 0.5, 0, 0.8359], ["Ga", "4c", 0.1851, 0, 0.7187], ["Ga", "4c", 0.3031, 0, 0.393]], "relaxed_in": "r²SCAN", "starting_structure": "a calculated one from the Open Quantum Materials Database"}, "ground_state": {"method": "r²SCAN", "program": "our DFT code", "energy_above_hull_meV_per_atom": 64, "magnetic_order": "none"}, "notes_on_the_results": {"notes": ["By Löwdin's projections in our DFT code, Au's d orbitals hold 9.53 electrons, and dxy + dx²−y² − (dxz + dyz)/2 − dz² is +0.02, with z along the axis of Vzz. These counts move charge from anions to cations, so they compare only between sites with like neighbours, and to about 0.03 electron. A positive imbalance makes Vzz more positive, but uneven p orbitals, which aren't counted, often outweigh it.", "The gradient at Pd is what is left of large parts that cancel. In our repeats of gradients over 0.3 × 10²¹ V/m² that passed our other checks, our DFT code's and VASP's sizes differed by over a quarter at 3 of 36 sites of Pd.", "The gradient at Au is less sure than the known error says. Those of linear gold(I) were 11 to 38% too small, and those of square-planar gold(III) up to 1.9 mm/s off, most of all where the measured one is near zero.", "At Sr1, Sr2, Pd, Ga1 and Ga2, a coarser mesh of k-points may change the gradient by up to a quarter, or by 0.04 × 10²¹ V/m² where it is small.", "Where the asymmetry is near 1, Vzz's sign and axis say little."]}, "run_times": {"this_property": ["Our DFT code, r²SCAN single point with electric field gradients (8 atoms, 2,240 k-points): 3.4 min on 4 vCPUs (Intel Xeon).", "Our DFT code, r²SCAN single point with electric field gradients on a coarser k-mesh as a check (8 atoms, 1,120 k-points): 62 s on 4 vCPUs (Intel Xeon).", "Our DFT code, r²SCAN single point (8 atoms, 540 k-points): 75 s on 4 vCPUs (Intel Xeon).", "Together these used 23 vCPU-minutes."]}}